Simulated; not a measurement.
{"formula": "PuGe3", "space_group": "Pm-3m", "property": "relaxed structure and formation energy", "method": {"name": "r²SCAN", "program": "dft", "known_error": "On compounds of Pa to Cm in our tests, with or without rVV10, it missed over 50 measured formation enthalpies by 0.07 to 0.08 eV per atom and 147 volumes by 2.2% on average."}, "notes": ["A learned potential took the relaxation's first steps, and DFT finished it. No distortion of lower symmetry was looked for, except any that an order of spins or orbitals brings, so the crystal may be unstable against one.", "The values with spin–orbit coupling rest on a further run, with no atom moved and the spins started along c. All the others leave it out. With Pa to Cm we haven't tested the coupling's effect on the formation energy, which can differ much between functionals.", "The hull is built from a list of measured and predicted phases of these elements, in the same method. Most of those were relaxed by a learned potential and then loosely by DFT, which in a few left the potential's cell as it was.", "In our tests the cohesive energies of Th to Cm missed by up to 1 eV per atom.", "The density takes Pu's mass number as 244.", "The states at the Fermi level are averaged over about 0.1 eV.", "A partly filled 5f shell has several states in r²SCAN, and a calculation can end in one that is up to 0.1 eV per atom above the lowest, with another gap and another ranking of the magnetic orders. In our tests, r²SCAN's volumes for metals with moments on plutonium ran from 6% too small to 10% too large.", "The moments on plutonium are the spins alone, without the orbital moment, which opposes the spin and is usually as large or larger. The real moments on plutonium, and their order, may be quite different, and in many such metals they vanish. With five 5f electrons plutonium's real moment is about 1 μB at most, and with six it is zero, so a larger spin here doesn't mean a larger real moment.", "Plutonium has no stable isotope, so this crystal is radioactive.", "DFT can miss strong correlation in the 5f bands of plutonium, so the real states at the Fermi level may be quite different.", "r²SCAN can give a metal moments that are too large, or that the real one lacks, and can choose the wrong order."], "caution": "Some of these results are doubtful; see the notes after them.", "structure": {"cell": {"a": 4.257}, "sites": [["Pu", "1a", 0, 0, 0], ["Ge", "3c", 0, 0.5, 0.5]], "relaxed_in": "r²SCAN", "before_relaxation": {"source": "a calculated one from the Materials Project", "space_group": "Pm-3m", "cell": {"a": 4.26}, "sites": [["Pu", "1a", 0, 0, 0], ["Ge", "3c", 0, 0.5, 0.5]]}}, "values": {"formation_energy_eV_per_atom": -0.387, "energy_above_hull_meV_per_atom": 16, "cohesive_energy_eV_per_atom": 4.11, "band_gap_eV": 0.0, "states_at_fermi_level_per_eV_per_atom": 0.79, "unenhanced_sommerfeld_coefficient_mJ_per_K2_per_mol_of_atoms": 1.86, "density_g_per_cm3": 9.94, "volume_Å3_per_atom": 19.29, "magnetic_order": "antiferromagnetic", "kind_of_order_is_decided_in_this_method": true, "net_moment_μB_per_formula_unit": 0.0, "formation_energy_with_spin_orbit_eV_per_atom": -0.383, "band_gap_with_spin_orbit_eV": 0.0, "states_at_fermi_level_with_spin_orbit_per_eV_per_atom": 0.84, "dimensions_of_bonding": 3, "is_polar": false, "nearest_neighbours_Å": {"Pu–Ge": 3.01}, "neighbours": {"Pu": "12 Ge at 3.01 Å [cuboctahedron]", "Ge": "4 Pu at 3.01 Å and 8 Ge at 3.01 Å [cuboctahedron]"}, "lowest_mixture_of_other_formulas": [{"formula": "Pu3Ge5", "space_group": "P-62c", "share_of_atoms": 0.667, "formation_energy_eV_per_atom": -0.605, "structure_is_by_analogy": true}, {"formula": "Ge", "share_of_atoms": 0.333}], "energy_above_that_mixture_meV_per_atom": 16}, "measured": ["Measured: density 10.07 g/cm³ (AuCu3 type, X-ray)."], "notes_on_the_results": {"notes": ["The formation energy is relative to distorted δ-Pu (not its usual form, antiferromagnetic in r²SCAN, unlike the real metal) and diamond Ge.", "Learned potentials relaxed some other structures of this formula and put them higher, and DFT didn't calculate them, so one may still be lower. The nearest is in space group P6_3/mmc, and is estimated to lie about 50 meV per atom higher.", "The relaxed crystal is itself among the listed phases, one from the Materials Project, and the Materials Project or the COD lists a sample in its space group.", "In its magnetic order, a distortion strains the crystal by up to 1.4%, which is averaged out in the structure that is given."]}, "run_times": {"relaxation_and_ground_state": ["r²SCAN single point, 8 runs (spin-polarised): from 6 s (4 atoms, 128 k-points) to 66 s (8 atoms, 432 k-points, light settings) on 4 vCPUs (AMD EPYC), summing to 3.1 min.", "r²SCAN single point, 2 runs (8 atoms, spin-polarised): 22 s (12×12×12 k-mesh) and 56 s (1,728 k-points) on 16 vCPUs (AMD EPYC).", "r²SCAN relaxation (4 atoms, 500 k-points, spin-polarised, 5 steps): 25 s on 4 vCPUs (AMD EPYC).", "r²SCAN relaxation, 2 runs (spin-polarised): 19 s (4 atoms, 2,916 k-points, 2 steps) and 47 s (8 atoms, 216 k-points, 5 steps) on 16 vCPUs (AMD EPYC).", "r²SCAN single point with band energies (8 atoms, 1,728 k-points, bands at 140 k-points, spin-polarised): 53 s on 16 vCPUs (AMD EPYC).", "r²SCAN single point with density of states (8 atoms, 175 k-points, 1,400-point k-mesh for the density of states, spin-polarised): 18 s on 16 vCPUs (AMD EPYC).", "r²SCAN+SOC single point with density of states (8 atoms, 175 k-points, 1,400-point k-mesh for the density of states): 3.1 min on 16 vCPUs (AMD EPYC).", "Together these used 2.0 vCPU-hours."]}}